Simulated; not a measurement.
{"formula": "Mg2SiO4", "space_group": "Pnma", "property": "the gap and the moments in HISS, a hybrid with two range separations", "method": {"name": "a middle-range hybrid, starting from the crystal as relaxed in r²SCAN", "program": "dft", "run_in": "HISS", "in_general": "HISS has exact exchange only at middle range (Lucero et al., 2012). Spin–orbit coupling and zero-point motion are left out. Allowing for those, in our tests it usually beat HSE06 in main-group semiconductors above 1.5 eV (tetrahedral ones mostly within 0.3), copper and silver halides, and wide-gap ionic crystals, though there it stays too narrow. Narrower gaps were too wide, and transition-metal oxides' by up to 3 eV. The DFT code gives the levels and the moments, and our own scripts find the band edges among them.", "caveats": ["The authors of HISS fitted its three parameters partly to the band gaps of a small set of solids, and this crystal may have been among them."]}, "notes": ["The DFT code calculated the crystal as relaxed in r²SCAN, with no atom moved, in HISS, which has exact exchange only at middle range, on PBE: at most 36%, where two electrons are 0.8 Å apart, and none where they meet or are far apart."], "values": {"band_gap_by_HISS_in_eV": 7.83, "excess_of_the_least_direct_gap_over_the_band_gap_by_HISS_in_eV": 0}, "structure": {"cell": {"a": 10.183, "b": 5.974, "c": 4.752}, "sites": [["Mg", "4a", 0, 0, 0], ["Mg", "4c", 0.2233, 0.25, 0.4911], ["Si", "4c", 0.4062, 0.25, 0.9259], ["O", "4c", 0.0535, 0.25, 0.722], ["O", "4c", 0.4084, 0.25, 0.266], ["O", "8d", 0.163, 0.5326, 0.2765]], "relaxed_in": "r²SCAN", "starting_structure": "a measured one from the Crystallography Open Database"}, "notes_on_the_results": {"notes": ["Band gap (HISS): 7.83 eV, direct, at Γ. r²SCAN's own gap is 5.66 eV, and direct."]}, "run_times": {"this_calculation": ["HISS single point with band energies (28 atoms, 16 k-points, bands at 4 k-points): 67 s on 16 vCPUs (Intel Xeon)."]}}